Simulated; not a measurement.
{"formula": "CsCuPo", "space_group": "C2/m", "property": "effective masses", "method": {"name": "r²SCAN+rVV10 without spin–orbit coupling or phonons, as the bare bands' conductivity masses, averaged over each edge's carriers at 300 K", "program": "The DFT code and BoltzTraP2 26.3.1", "known_error": "Without spin–orbit coupling, masses in compounds of Tl, Pb, Bi, Po or At can be far off, and in our tests on two lead chalcogenides were about four times the measured ones or more."}, "notes": ["A carrier's mass is the harmonic mean over directions.", "The distance to the next band is the least at one k-point, among the states within 0.1 eV of the edge.", "Spin–orbit coupling on its heavy atoms can change the masses markedly.", "Coordinates of k are in the reciprocal axes of the conventional cell.", "The remaining notes are on the crystal's structure and ground state.", "Rough estimates, from structures that learned potentials relaxed, put some other structures of this formula higher, and DFT didn't calculate them.", "Nearly all the compounds of Po from which the hull is built are copies of like elements' compounds, so a missing competing phase is likelier than usual.", "The ground state's two gaps alone don't show whether spin–orbit coupling has inverted the bands.", "Without spin–orbit coupling, the gap in r²SCAN+rVV10 of a compound of Pb, Bi or Po can be far wider than the real one, as it is in PbTe and Bi₂Te₃."], "caution": "Some of these results are doubtful; see the notes after them.", "structure": {"cell": {"a": 14.709, "b": 4.442, "c": 6.838, "beta": 103.5}, "sites": [["Cs", "4i", 0.1009, 0, 0.2923], ["Cu", "4i", 0.2198, 0, 0.9244], ["Po", "4i", 0.3735, 0, 0.225]], "relaxed_in": "r²SCAN+rVV10", "starting_structure": "a guess, made by putting other elements into another crystal's structure, with its cell estimated from like compounds, by learned potentials and a fit to DFT's volumes"}, "values": {"electron_mass_mₑ": 0.17, "electron_masses_by_direction_mₑ": {"along b": 0.13, "at 23° from [101]": 0.15, "at 17° from [10−1]": 0.31}, "electron_density_of_states_mass_mₑ": 0.17, "effective_density_of_conduction_states_at_300_K_per_cm3": 1.7e+18, "conduction_bottom_at": "Γ", "distance_to_the_next_conduction_band_eV": 0.43, "hole_mass_mₑ": 0.4, "hole_masses_by_direction_mₑ": {"along b": 0.14, "at 22° from the normal to the ab plane": 4.0, "along [10−1]": 7.8}, "hole_density_of_states_mass_mₑ": 1.3, "effective_density_of_valence_states_at_300_K_per_cm3": 3.7e+19, "valence_top_at": "zone-boundary point k = (1, 0, 0)", "distance_to_the_next_valence_band_eV": 0.77}, "ground_state": {"method": "r²SCAN+rVV10", "program": "dft", "energy_above_hull_meV_per_atom": 77, "magnetic_order": "none"}, "notes_on_the_results": {"notes": ["Spin–orbit coupling may invert these bands, which would make these masses false.", "With spin–orbit coupling the valence top is at Γ, so the holes' masses may differ from these."]}, "run_times": {"this_property": ["r²SCAN+rVV10 single point with band energies (6 atoms, 120 k-points, bands at 72 k-points): 38 s on 4 vCPUs (Intel Xeon).", "r²SCAN+rVV10 single point with band energies, 5 runs (6 atoms, 120 k-points): from 15 s (bands at 107 k-points) to 30 s (bands at 320 k-points) on 16 vCPUs (Intel Xeon), summing to 1.9 min.", "BoltzTraP2, band interpolation and Boltzmann transport (6 atoms, 2 bands, 575 irreducible k-points): 27 s on 4 vCPUs (AMD EPYC).", "Together these used 34 vCPU-minutes."]}}